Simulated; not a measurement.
{"capacitor": "A film of polar (Pca2₁) Hf₀.₅Zr₀.₅O₂ (001), 8 cation planes thick, at the polar bulk's lattice, between Hf(0001) electrodes", "model": "It's a periodic stack at 0 K, which starts as one domain with abrupt, coherent interfaces, though the search may move their outermost anions. One slab of the electrode joins the film's top to the next image's bottom, which shorts the capacitor. The cell's area is 79.2 Å², each plane has 6 of the film's cations, and the electrodes are strained onto it. The alloy is one ordered arrangement, with the same composition in every layer, so its gap can differ from a random alloy's. Unless a change is named, the film starts stoichiometric, with each face ending in half of a plane of O, one for each outermost cation. Polarisation is counted from the cubic fluorite's, with every O kept between its two planes of cations.", "method": "Plane-wave PAW DFT in VASP 6.6.1 at 520 eV, with 2 irreducible k-points, Gaussian smearing of 0.15 eV and no spin. For each face the learned potential PET-MAD proposed structures, from a basin-hopping search of the registry and the outermost atoms' places, at one orientation of the electrode. Where it found several low ones, they were ranked by three DFT steps each, in a film of 6 cation planes whose middle was held as in the bulk. The whole stack's atoms and its third cell vector were then relaxed in r²SCAN+rVV10, with PET-MAD proposing the steps. Every other method is a single point on that structure. A barrier is the distance from the Fermi level to the film's band edge, extrapolated to its outermost cations along the straight line of the electrostatic potential at its middle's atoms, whose slope is the field. In a polar (001) fluorite that line is fitted with a tail from each face, which falls to 31% a plane, so its field is the one that the middle would have without the faces' distortions. r²SCAN+rVV10's edges are those of a crystal that repeats the film's middle, on a Γ-centred mesh and without spin–orbit coupling. Each other method's edges are those, moved by its difference from r²SCAN+rVV10 in the bulk. r²SCAN+rVV10, PBEsol, LDA and RPBE, whose gaps are too small, are each self-consistent in the whole stack, as is TASK, whose gap is wider. The values with HSE06's edges keep r²SCAN+rVV10's potential and Fermi level in the stack. The polarisation is the Berry phase of the crystal that repeats the middle, and the displacement field adds the electrons' response to the film's field, by PBEsol's optical permittivity. A layer's offset is null where it lacks a fifth or more of the bulk's anions. A contact is a pair within 1.2 times the sum of its covalent radii, and isn't a bond where anions lie between two metals.", "known_errors": "These ideal interfaces miss our marks against measured ones, which are rough, oxidised and full of defects. Our 52 barriers with HSE06's edges are a mean of 0.6 eV (28%) off, counting three that we couldn't calculate as wholly wrong, and their changes between electrodes 0.47 eV (94%), with 71% of signs right. In GaN the Fermi level always came out too near the valence band, by up to 1.2 eV. In our own tests, HSE06 in the whole stack differed from its edges alone by a mean of 0.15 eV, and by up to 0.7 (25%). An electrode twice as thick moved two stacks' barriers by up to 0.07 eV (3%), and Quantum ESPRESSO matched VASP's PBEsol barriers to a mean of 0.01 eV (under 1%). The barriers' changes on switching also miss our mark. Eight are a mean of 0.7 eV (130%) from measured ones, which is worse than guessing no change. SrRuO₃'s screening length on BaTiO₃ is 2.1 and 3.4 times two measured ones. An electrode twice as thick moved two stacks' changes by 0.05 eV (14 and 10%). Faces of nearly the same energy can have very different barriers, and the search can miss a lower one. Between HfO₂, Hf₀.₅Zr₀.₅O₂ and ZrO₂ on one electrode, beyond the usual shift between those films, 30% of the barriers differed by over 0.25 eV (14% of their mean), and the worst by 2.5 eV, which can reverse the change on switching. So such a difference may come from the face that was found, and not from the film or electrode.", "numerical_checks": "The relaxation took 19 DFT points, and left a largest force of 0.021 eV/Å. With the faces' tails fitted, r²SCAN+rVV10's voltage across the film, as the top's barrier less the bottom's, is 0.56 V, where a plain line gives 0.39. A single point with spin ended with no moment over 0.05 µB. A finer k-mesh moves PBEsol's barriers by up to 0.009 eV (0.2% of its gap), and the voltage across the film from 0.543 to 0.555 V (by 2%).", "doubts": ["The electrode is strained by up to 5.1%."], "the_film's_bulk": {"lattice": "stress-free", "atoms_in_its_cell": 12, "that_cell's_r²SCAN+rVV10_edges_A": [5.245, 5.035, 5.057], "angles_deg": [90.0, 90.0, 90.0], "gaps_eV": {"r²SCAN+rVV10": 4.59, "PBEsol": 4.03, "LDA": 3.97, "RPBE": 4.14, "TASK": 5.33, "HSE06": 5.75}, "the_polar_phase's_r²SCAN+rVV10_polarisation_across_the_film_uC_per_cm2": 54.7, "its_PBEsol_optical_permittivity": 5.22}, "the_electrodes": {"crystal": "hcp Hf", "face": "Hf(0001)", "r²SCAN+rVV10_bulk_a_b_c_A": [3.184, 3.184, 5.018], "principal_strains_to_fit_the_film_percent": [-4.9, -5.1], "atomic_planes": 4, "atoms_in_its_first_plane": {"Hf": 10}}, "on_switching": {"about": "The downward state is the upward one inverted. Each polarity has its own lowest interfaces, so these include any change in their bonding or registry, which a real electrode may not follow. The effective screening length is ε₀ times the barrier's change over the displacement field's, and is negative where that bonding outweighs the imperfect screening.", "either_electrode": {"electron_barrier_with_the_polarisation_pointing_away_less_towards_it_eV": {"r²SCAN+rVV10": -0.56, "PBEsol": -0.54, "LDA": -0.54, "RPBE": -0.55, "TASK": -0.57, "the_methods_agree_in_sign": "yes", "PBEsol_on_a_finer_k-mesh": -0.56}, "r²SCAN+rVV10_effective_screening_length_A": -0.041}}, "polarised_upwards": {"outcome": "It stays polar, with 109% of the bulk's polarisation across its middle.", "between_the_outermost_cation_planes_A": 17.58, "barriers_at_the_bottom_and_top_eV": {"HSE06's edges on r²SCAN+rVV10's line-up": {"for_electrons": [1.34, 1.9], "for_holes": [4.44, 3.88]}, "r²SCAN+rVV10": {"for_electrons": [0.92, 1.48], "for_holes": [3.7, 3.14]}, "PBEsol": {"for_electrons": [0.74, 1.29], "for_holes": [3.31, 2.77]}, "LDA": {"for_electrons": [0.7, 1.24], "for_holes": [3.3, 2.76]}, "RPBE": {"for_electrons": [0.78, 1.33], "for_holes": [3.38, 2.83]}, "TASK": {"for_electrons": [1.14, 1.71], "for_holes": [4.21, 3.64]}, "PBEsol_on_a_finer_k-mesh": {"for_electrons": [0.73, 1.29], "for_holes": [3.32, 2.76]}}, "upward_field_in_the_film_MV_per_cm": {"r²SCAN+rVV10": 3.2, "PBEsol": 3.1, "LDA": 3.1, "RPBE": 3.1, "TASK": 3.2}, "r²SCAN+rVV10_in_the_middle": {"upward_polarisation_of_its_structure_at_no_field_uC_per_cm2": 59.6, "upward_displacement_field_uC_per_cm2": 61.1, "strain_across_the_film_percent": -0.3}, "r²SCAN+rVV10_cation_planes_from_the_bottom": {"height_A": [0.0, 2.49, 5.02, 7.55, 10.07, 12.59, 15.1, 17.58], "cations'_offset_above_their_layer's_anions_A": [null, 0.3, 0.31, 0.31, 0.32, 0.32, 0.32, null], "that_offset_in_the_bulk_A": [0.29, 0.29, 0.29, 0.29, 0.29, 0.29, 0.29, 0.29], "states_at_the_Fermi_level_per_eV_and_cation": [0.085, 0.0039, 0.00047, 5.5e-05, 0.00014, 0.0019, 0.022, 0.28], "cations'_mean_Bader_charge_e": [2.29, 2.67, 2.67, 2.67, 2.67, 2.67, 2.66, 2.06]}, "r²SCAN+rVV10_interfaces": {"bottom": {"outermost_cations_to_the_electrode's_first_plane_A": 2.9, "that_plane's_buckling_A": 0.34, "outermost_non-metals'_heights_beyond_those_cations_A": {"O": [1.39, 1.44, 1.45, 1.52, 1.68, 1.74]}, "contacts_from_the_film_to_the_electrode": [{"pair": "O–Hf", "per_nm2": 22.7, "shortest_and_mean_A": [2.15, 2.24]}, {"pair": "Hf–Hf", "per_nm2": 12.6, "shortest_and_mean_A": [3.07, 3.5]}, {"pair": "Zr–Hf", "per_nm2": 13.9, "shortest_and_mean_A": [3.08, 3.57]}], "Bader_charge_of_the_electrode's_nearer_half_e_per_nm2": 5.83, "outermost_non-metals'_mean_Bader_charges_e": {"O": -1.39}, "search": "PET-MAD relaxed 192 structures, and DFT tried 4. In J/m² over the chosen one they had 0.00, 0.05, 0.02, 0.16 in r²SCAN+rVV10, roughly, and 0.00, 0.00, 0.04, 0.18 on PET-MAD."}, "top": {"outermost_cations_to_the_electrode's_first_plane_A": 2.66, "that_plane's_buckling_A": 0.65, "outermost_non-metals'_heights_beyond_those_cations_A": {"O": [0.23, 0.25, 0.47, 0.47, 1.27, 1.31]}, "contacts_from_the_film_to_the_electrode": [{"pair": "O–Hf", "per_nm2": 12.6, "shortest_and_mean_A": [2.1, 2.2]}, {"pair": "Zr–Hf", "per_nm2": 16.4, "shortest_and_mean_A": [2.96, 3.47]}, {"pair": "Hf–Hf", "per_nm2": 15.1, "shortest_and_mean_A": [2.99, 3.45]}], "Bader_charge_of_the_electrode's_nearer_half_e_per_nm2": 2.34, "outermost_non-metals'_mean_Bader_charges_e": {"O": -1.37}, "search": "PET-MAD relaxed 192 structures, and DFT tried 4. In J/m² over the chosen one they had 0.01, 0.03, 0.02, 0.00 in r²SCAN+rVV10, roughly, and -0.26, -0.26, -0.26, 0.00 on PET-MAD."}}, "r²SCAN+rVV10_structure": {"formula": "O96Hf64Zr24", "cell_A": [[5.245, 0.0, 0.0], [0.005, 15.105, 0.0], [2.44, 0.923, 30.909]], "only_these_atoms_are_printed": "those from 0.7 Å inside the outermost cations' planes to 3.7 Å outside", "atoms_x_y_z_A": "Hf 3.28 12.72 -3.08; Hf 0.64 11.22 -3.04; Hf 0.58 14.22 -3.02; Hf 0.60 5.16 -2.95; Hf 3.22 3.65 -2.94; Hf 3.16 9.71 -2.91; Hf 3.20 6.62 -2.80; Hf 0.55 2.18 -2.78; Hf 3.13 0.66 -2.77; Hf 0.51 8.13 -2.74; O 1.57 12.73 -1.74; O 4.18 11.23 -1.68; O 1.33 0.48 -1.52; O 4.01 8.36 -1.45; O 3.98 14.17 -1.44; O 1.33 9.75 -1.39; Hf 5.07 0.43 -0.04; Zr 2.43 8.14 -0.02; Zr 2.48 3.03 -0.01; Hf 5.09 5.53 0.00; Zr 2.54 13.13 0.03; Hf 5.12 10.51 0.04; O 3.39 1.37 0.67; O 3.40 6.49 0.68; Hf 0.30 13.27 17.52; Hf 0.11 3.02 17.56; Zr 2.88 0.28 17.56; Hf 0.13 8.10 17.57; Zr 2.72 5.47 17.61; Zr 2.76 10.50 17.64; O 2.08 7.43 17.81; O 4.67 6.21 17.83; O 1.68 1.86 18.04; O 4.25 11.80 18.05; O 4.19 1.71 18.85; O 1.50 11.94 18.88; Hf 2.19 7.63 19.92; Hf 4.81 6.06 19.93; Hf 4.78 11.93 20.07; Hf 2.17 1.75 20.08; Hf 2.20 13.62 20.11; Hf 4.82 0.06 20.15; Hf 4.71 3.19 20.50; Hf 2.08 10.49 20.52; Hf 4.74 9.02 20.53; Hf 2.15 4.65 20.57"}}, "run_times": ["r²SCAN+rVV10 relaxation of the film's bulk crystal in VASP (12 atoms): 974 s on 32 vCPUs (AMD EPYC).", "r²SCAN+rVV10, PBEsol, LDA, RPBE, TASK band edges of the film's bulk crystal in VASP (12 atoms): 110 s on 32 vCPUs (AMD EPYC).", "HSE06 band edges of the film's bulk crystal in VASP (12 atoms): 2,856 s on 32 vCPUs (AMD EPYC).", "r²SCAN+rVV10 Berry phases and PBEsol optical permittivity of the film's bulk crystal in VASP (12 atoms): 1,084 s on 32 vCPUs (AMD EPYC).", "r²SCAN+rVV10 relaxation of an electrode's bulk crystal in VASP (2 atoms): 401 s on 16 vCPUs (AMD EPYC).", "search for an interface's structure with the learned potential PET-MAD, 2 runs (112 atoms): 634 to 676 s each on 32 vCPUs (AMD EPYC, Intel Xeon).", "first relaxation of a capacitor with the learned potential PET-MAD, 8 runs (148 to 184 atoms): 14 to 30 s each on 8 vCPUs (AMD EPYC).", "r²SCAN+rVV10 relaxation of a capacitor in VASP, with steps from PET-MAD, 10 runs (148 to 184 atoms): 1,687 to 8,074 s each on 32 vCPUs (AMD EPYC, Intel Xeon).", "r²SCAN+rVV10 single point of a capacitor in VASP, with Bader charges by critic2 (184 atoms): 2,524 s on 32 vCPUs (AMD EPYC).", "PBEsol, LDA, RPBE single points of a capacitor in VASP (184 atoms): 2,536 s on 32 vCPUs (Intel Xeon).", "PBEsol single point of a capacitor in VASP (184 atoms): 1,416 s on 32 vCPUs (AMD EPYC).", "r²SCAN+rVV10 single point of a capacitor with spin in VASP (184 atoms): 5,317 s on 32 vCPUs (AMD EPYC).", "TASK single point of a capacitor in VASP (184 atoms): 2,348 s on 32 vCPUs (AMD EPYC).", "r²SCAN+rVV10 band edges and Berry phase of a crystal that repeats the film's middle in VASP (12 atoms): 121 s on 32 vCPUs (Intel Xeon)."]}